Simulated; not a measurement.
{"formula": "CoMn2V3(PO4)6", "space_group": "P1", "property": "electric field gradients and quadrupole couplings", "method": {"name": "r²SCAN+U (U = 2.3 eV on Co, 1.7 eV on Mn and 1 eV on V)", "program": "dft", "known_error": "In our tests on 74 crystals, none a known magnet or with a U, 83 quadrupole couplings lay typically 10% from the measured ones, but small ones can be far off, and in four salts with nearly degenerate d orbitals Fe's Mössbauer splittings were mostly 1.6 to 3 times too large."}, "notes": ["The gradients are for atoms at rest. Vzz is the tensor's principal value of largest size. A coupling is the size of eQVzz/h, for the isotope's tabulated quadrupole moment Q (Stone, IAEA, INDC(NDS)-0833, 2021). A site's number counts its element's sites in the structure's order.", "The gradients are those of the magnetic state, whose order, uneven filling of the orbitals or slight distortion can give a site a gradient or an asymmetry that the structure's symmetry forbids. Where it makes a site's atoms differ, the largest is given. An NQR line leaves out the hyperfine field of that order, which would split it.", "The remaining notes are on the crystal's structure and ground state.", "In our tests on oxides, the gap in r²SCAN with a U missed measured ones by 0.5 eV on average, and was about as often too wide as too narrow.", "r²SCAN+U can choose the wrong magnetic order, or give one to a crystal that really has none.", "With a U, an order of the d orbitals can distort a crystal far more than it really does."], "caution": "The crystal's structure or ground state is in some doubt; see the notes after the results.", "structure": {"cell": {"a": 8.488, "b": 8.49, "c": 8.491, "alpha": 60.39, "beta": 60.39, "gamma": 60.33}, "sites": [["Co", "1a", 0, 0, 0], ["Mn", "1a", 0.1425, 0.1373, 0.137], ["Mn", "1a", 0.6416, 0.6391, 0.6402], ["V", "1a", 0.2872, 0.2837, 0.2835], ["V", "1a", 0.4984, 0.4948, 0.4956], ["V", "1a", 0.7894, 0.7867, 0.7862], ["P", "1a", 0.1017, 0.6781, 0.3963], ["P", "1a", 0.1885, 0.5982, 0.893], ["P", "1a", 0.3983, 0.0991, 0.6783], ["P", "1a", 0.6016, 0.8916, 0.1856], ["P", "1a", 0.682, 0.3958, 0.0993], ["P", "1a", 0.8969, 0.1839, 0.5973], ["O", "1a", 0.0216, 0.6379, 0.8357], ["O", "1a", 0.065, 0.1925, 0.4033], ["O", "1a", 0.1022, 0.8675, 0.2348], ["O", "1a", 0.1386, 0.5164, 0.3352], ["O", "1a", 0.1682, 0.7563, 0.9386], ["O", "1a", 0.1976, 0.4039, 0.0617], ["O", "1a", 0.2355, 0.1021, 0.8666], ["O", "1a", 0.2556, 0.6215, 0.4771], ["O", "1a", 0.3381, 0.1357, 0.5158], ["O", "1a", 0.3853, 0.5593, 0.7305], ["O", "1a", 0.4081, 0.0608, 0.1931], ["O", "1a", 0.4803, 0.2519, 0.6213], ["O", "1a", 0.5205, 0.3346, 0.1358], ["O", "1a", 0.5606, 0.902, 0.6982], ["O", "1a", 0.5636, 0.7294, 0.3821], ["O", "1a", 0.6252, 0.4771, 0.2528], ["O", "1a", 0.6421, 0.834, 0.0182], ["O", "1a", 0.7009, 0.5586, 0.9026], ["O", "1a", 0.7336, 0.3801, 0.5611], ["O", "1a", 0.7596, 0.9378, 0.1651], ["O", "1a", 0.8387, 0.0165, 0.638], ["O", "1a", 0.8714, 0.234, 0.1007], ["O", "1a", 0.905, 0.6969, 0.5594], ["O", "1a", 0.9444, 0.1613, 0.7552]], "relaxed_in": "r²SCAN+U (U = 2.3 eV on Co, 1.7 eV on Mn and 1 eV on V)", "starting_structure": "a calculated one from the Materials Project"}, "values": {"sites": {"Co": {"Vzz_1e21_V_per_m2": 10.0, "asymmetry": 0.26, "isotope": "59Co", "quadrupole_coupling_size_MHz": 102, "highest_NQR_line_MHz": 21.7}, "Mn1": {"Vzz_1e21_V_per_m2": -3.04, "asymmetry": 0.05, "isotope": "55Mn", "quadrupole_coupling_size_MHz": 24.2, "highest_NQR_line_MHz": 7.26}, "Mn2": {"Vzz_1e21_V_per_m2": -4.36, "asymmetry": 0.02, "isotope": "55Mn", "quadrupole_coupling_size_MHz": 34.8, "highest_NQR_line_MHz": 10.4}, "V1": {"Vzz_1e21_V_per_m2": -10.6, "asymmetry": 0.1, "Vzz_axis": "at 60° to its shortest bond (to O)", "isotope": "51V", "quadrupole_coupling_size_MHz": 13.3, "highest_NQR_line_MHz": 2.85}, "V2": {"Vzz_1e21_V_per_m2": -10.4, "asymmetry": 0.03, "Vzz_axis": "at 60° to its shortest bond (to O)", "isotope": "51V", "quadrupole_coupling_size_MHz": 13.0, "highest_NQR_line_MHz": 2.79}, "V3": {"Vzz_1e21_V_per_m2": -10.4, "asymmetry": 0.26, "Vzz_axis": "at 62° to its shortest bond (to O)", "isotope": "51V", "quadrupole_coupling_size_MHz": 13.1, "highest_NQR_line_MHz": 2.78}, "P1": {"Vzz_1e21_V_per_m2": -2.29, "asymmetry": 0.67}, "P2": {"Vzz_1e21_V_per_m2": -3.31, "asymmetry": 0.1}, "P3": {"Vzz_1e21_V_per_m2": -2.3, "asymmetry": 0.73}, "P4": {"Vzz_1e21_V_per_m2": -3.3, "asymmetry": 0.18}, "P5": {"Vzz_1e21_V_per_m2": -2.23, "asymmetry": 0.69}, "P6": {"Vzz_1e21_V_per_m2": -3.39, "asymmetry": 0.27}, "O1": {"Vzz_1e21_V_per_m2": 10.3, "asymmetry": 0.29, "isotope": "17O", "quadrupole_coupling_size_MHz": 6.35, "highest_NQR_line_MHz": 1.87}, "O2": {"Vzz_1e21_V_per_m2": 9.04, "asymmetry": 0.62, "isotope": "17O", "quadrupole_coupling_size_MHz": 5.6, "highest_NQR_line_MHz": 1.58}, "O3": {"Vzz_1e21_V_per_m2": 9.44, "asymmetry": 0.39, "isotope": "17O", "quadrupole_coupling_size_MHz": 5.85, "highest_NQR_line_MHz": 1.71}, "O4": {"Vzz_1e21_V_per_m2": 10.2, "asymmetry": 0.19, "isotope": "17O", "quadrupole_coupling_size_MHz": 6.31, "highest_NQR_line_MHz": 1.88}, "O5": {"Vzz_1e21_V_per_m2": 8.82, "asymmetry": 0.16, "isotope": "17O", "quadrupole_coupling_size_MHz": 5.46, "highest_NQR_line_MHz": 1.63}, "O6": {"Vzz_1e21_V_per_m2": 9.02, "asymmetry": 0.6, "isotope": "17O", "quadrupole_coupling_size_MHz": 5.59, "highest_NQR_line_MHz": 1.58}, "O7": {"Vzz_1e21_V_per_m2": 9.46, "asymmetry": 0.39, "isotope": "17O", "quadrupole_coupling_size_MHz": 5.85, "highest_NQR_line_MHz": 1.71}, "O8": {"Vzz_1e21_V_per_m2": 9.82, "asymmetry": 0.18, "isotope": "17O", "quadrupole_coupling_size_MHz": 6.08, "highest_NQR_line_MHz": 1.81}, "O9": {"Vzz_1e21_V_per_m2": 10.2, "asymmetry": 0.19, "isotope": "17O", "quadrupole_coupling_size_MHz": 6.3, "highest_NQR_line_MHz": 1.87}, "O10": {"Vzz_1e21_V_per_m2": 9.3, "asymmetry": 0.54, "isotope": "17O", "quadrupole_coupling_size_MHz": 5.76, "highest_NQR_line_MHz": 1.64}, "O11": {"Vzz_1e21_V_per_m2": 9.08, "asymmetry": 0.61, "isotope": "17O", "quadrupole_coupling_size_MHz": 5.62, "highest_NQR_line_MHz": 1.59}, "O12": {"Vzz_1e21_V_per_m2": 9.8, "asymmetry": 0.17, "isotope": "17O", "quadrupole_coupling_size_MHz": 6.07, "highest_NQR_line_MHz": 1.81}, "O13": {"Vzz_1e21_V_per_m2": 10.2, "asymmetry": 0.2, "isotope": "17O", "quadrupole_coupling_size_MHz": 6.33, "highest_NQR_line_MHz": 1.88}, "O14": {"Vzz_1e21_V_per_m2": 9.08, "asymmetry": 0.7, "isotope": "17O", "quadrupole_coupling_size_MHz": 5.62, "highest_NQR_line_MHz": 1.56}, "O15": {"Vzz_1e21_V_per_m2": 9.34, "asymmetry": 0.54, "isotope": "17O", "quadrupole_coupling_size_MHz": 5.78, "highest_NQR_line_MHz": 1.65}, "O16": {"Vzz_1e21_V_per_m2": 9.79, "asymmetry": 0.18, "isotope": "17O", "quadrupole_coupling_size_MHz": 6.06, "highest_NQR_line_MHz": 1.81}, "O17": {"Vzz_1e21_V_per_m2": 10.3, "asymmetry": 0.25, "isotope": "17O", "quadrupole_coupling_size_MHz": 6.35, "highest_NQR_line_MHz": 1.88}, "O18": {"Vzz_1e21_V_per_m2": 9.13, "asymmetry": 0.7, "isotope": "17O", "quadrupole_coupling_size_MHz": 5.65, "highest_NQR_line_MHz": 1.57}, "O19": {"Vzz_1e21_V_per_m2": 9.37, "asymmetry": 0.54, "isotope": "17O", "quadrupole_coupling_size_MHz": 5.8, "highest_NQR_line_MHz": 1.66}, "O20": {"Vzz_1e21_V_per_m2": 8.91, "asymmetry": 0.1, "isotope": "17O", "quadrupole_coupling_size_MHz": 5.51, "highest_NQR_line_MHz": 1.65}, "O21": {"Vzz_1e21_V_per_m2": 10.2, "asymmetry": 0.26, "isotope": "17O", "quadrupole_coupling_size_MHz": 6.32, "highest_NQR_line_MHz": 1.87}, "O22": {"Vzz_1e21_V_per_m2": 9.53, "asymmetry": 0.43, "isotope": "17O", "quadrupole_coupling_size_MHz": 5.9, "highest_NQR_line_MHz": 1.71}, "O23": {"Vzz_1e21_V_per_m2": 9.13, "asymmetry": 0.69, "isotope": "17O", "quadrupole_coupling_size_MHz": 5.65, "highest_NQR_line_MHz": 1.57}, "O24": {"Vzz_1e21_V_per_m2": 8.96, "asymmetry": 0.12, "isotope": "17O", "quadrupole_coupling_size_MHz": 5.55, "highest_NQR_line_MHz": 1.66}}}, "ground_state": {"method": "r²SCAN+U", "program": "dft", "energy_above_hull_meV_per_atom": 24, "magnetic_order": "antiferromagnetic", "kind_of_order_is_decided_in_this_method": false}, "notes_on_the_results": {"notes": ["By Löwdin's projections, V1's d orbitals hold 3.06 electrons, and dxy + dx²−y² − (dxz + dyz)/2 − dz² is −0.61, with z along the axis of Vzz; V2's d orbitals hold 3.08 electrons, and dxy + dx²−y² − (dxz + dyz)/2 − dz² is −0.62, with z along the axis of Vzz; V3's d orbitals hold 3.06 electrons, and dxy + dx²−y² − (dxz + dyz)/2 − dz² is −0.60, with z along the axis of Vzz. These counts move charge from anions to cations, so they compare only between sites with like neighbours, and to about 0.03 electron. A positive imbalance makes Vzz more positive, but uneven p orbitals, which aren't counted, often outweigh it.", "The remaining notes are on the crystal's structure and ground state.", "The crystal's structure is within 0.1 Å of space group R3.", "The crystal's relaxation began in space group R3 with 36 atoms in the primitive cell, and didn't keep that symmetry.", "The magnetic order is undecided, since the lowest states are too close to rank with confidence.", "The electrons with a U may settle in several states, and this is the lowest that a search found in this cell."]}, "run_times": {"this_property": ["r²SCAN+U single point with electric field gradients (72 atoms, 72 k-points, spin-polarised): 12 min on 16 vCPUs (AMD EPYC).", "r²SCAN+U single point (72 atoms, 72 k-points, spin-polarised): 6.0 min on 32 vCPUs (AMD EPYC).", "Together these used 6.4 vCPU-hours."]}}